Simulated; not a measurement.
{"property": "capture of carriers at a defect's level", "host": "hafnon, HfSiO₄", "formula": "HfSiO4", "space_group": "I4_1/amd", "defect": "Si on a site of Hf", "symbol": "Si_Hf", "level": "(-1/-2)", "series": ["Capture at the levels of Si_Hf in hafnon, HfSiO₄", "Capture at the (-1/-2) level of Si_Hf in hafnon, HfSiO₄, alone and with a neighbouring defect", "Capture at the (-1/-2) level of defects on a site of Hf in hafnon, HfSiO₄", "Capture at the (-1/-2) level of Si on a cation's site, in several hosts"], "method": "Every value is calculated by DFT, and not measured, in our plane-wave PAW DFT code. Each is under its method's name: the screened hybrid HSE06; DD-r²SCAN, which is r²SCAN with a share of 1/ε∞ = 0.269 of unscreened exact exchange; the middle-range hybrid HISS; or plain r²SCAN, whose gap is too narrow. The cell has 180 sites, on r²SCAN's lattice, with one mean-value k-point and smooth cutoffs centred on 510 eV (HSE06 and HISS) and 540 eV (DD-r²SCAN and r²SCAN). Each charge's start came from a search of many sites, shapes and spins in r²SCAN and HSE06, on an earlier build. HSE06 relaxed those starts. To find two states that a downhill path joins, one charge's structure is then given the other charge and relaxed. Each method relaxed both states at those spins, and followed each along the line through the minima, with closed shells kept unpolarised. Lower electronic states were searched for at both minima's structures, and not at the other points. The points take a looser SCF tolerance than the default, which moved a test's energy by under 0.2 meV. Where the carrier leaves its orbital on the defect, the difference of the two curves is extended as a straight line. Levels have Kumagai and Oba's correction (Phys. Rev. B 89, 195205), and count from that method's own band edges. The ions beyond the cell are added, as a second vibration that a point charge displaces, to the relaxation energies, Huang–Rhys factors, light, barriers and cross-sections. Cross-sections follow Alkauskas, Yan and Van de Walle (Phys. Rev. B 90, 075202), on each method's anharmonic curves. All take HSE06's electron–phonon coupling with the bands within 26 meV of the edge, uncorrected for the cell's charge, and a point charge's Sommerfeld factor at HSE06's harmonic mean mass. That analysis is by our own code. There is no spin–orbit coupling, dispersion term, vibrational entropy or narrowing of the gap by vibrations.", "lab_check": {"result": "This kind missed most of the marks that were set before it was compared with measurements. Only its levels passed. The figures are HSE06's, mostly for Si, Ge and GaN, and no gate oxide or silicon nitride was checked.", "levels": "Passed in HSE06 and DD-r²SCAN, and missed in the other two. 55 of 57 were found, and missed by 0.13 eV on average (10% of the gap), and by up to 0.67. DD-r²SCAN's missed by 0.13, HISS's by 0.18 and r²SCAN's by 0.28. Differences within a host missed by 0.14 eV, which is 90% of their mean size, though those over 0.2 eV had the right sign in 93% of pairs. The only three in oxides (Ga₂O₃ and ZnO) were all about 0.4 eV too shallow (34 to 71% of their depth). HSE06's gaps of GaN and AlN are 8% too narrow, and the other hybrids' 5 to 16% too wide. Oxides' gaps may be further off.", "relaxation_energies": "Missed. 20 were too large by 0.17 eV on average (53% of the measured mean), as an offset and not a factor, and the other hybrids' were larger still. In GaN about 0.07 eV of that comes from how the measured ones are defined. Changes within a host were good to 28%, and those over 0.1 eV had the right sign in 96% of pairs. Ten phonon energies were 37% too low, largely as they leave out the ions beyond the cell.", "light": "Missed. All 16 energies were too low, by 0.45 eV on average (17%; DD-r²SCAN's missed by 12% and HISS's by 11%) and by up to 1.3 in ZnO, though changes over 0.2 eV within a host all had the right sign. Ten widths in GaN were within 11% on average, but their order was unreliable.", "cross_sections": "Missed badly. 30 of 44 got a value. The 16 that release under three times their relaxation energy were off by a median factor of 10, and by up to 10⁵. The other 14 were off by a median factor of about 6,000, and by up to 10¹⁰ or more, nearly all too low, as were all 7 at attractive centres.", "barriers": "Missed. The cross-sections' own had a value for only 11, which missed by 0.02 eV on average, or as much as their size. Of the 16 classical barriers on the curves, 8 were under 0.1 eV, and the rest were 0.12 to 2.3 eV. So a high barrier or a small cross-section here doesn't show that the real capture is slow."}, "known_error": "A random sample, of 69 levels of 25 defects, was repeated in HSE06 in a cell about twice as large, at one k-point. In gaps over 2 eV the levels moved by 0.3% of the gap on average, the relaxation energies by 1.5% of their mean and the barriers by 5% of theirs. In narrower gaps those were 1.3%, 7% and 27%, the last mostly in a few cases. Cross-sections typically moved under twofold, but at worst by over 10⁵ (in Ge). By the later, fuller set of those repeats, about one in nine distances between the minima, and one in seven Huang–Rhys factors, moved by 10% or more. Searching 26 crossings in all coordinates changed their barriers by about 20% of their mean, and lowered 5 by over 0.1 eV. In a small cell, VASP's HSE06 repeated 172 sums of the two relaxation energies to 0.3% of their mean in the wider gaps, and to 0.5% in the narrower. In one more it ended in another electronic state, and was 55% higher. A barrier that rests on an extended curve is rough. Searching 61 defects again, with three times the random moves, found a lower state at 7 of their 183 stable charges (4%).", "definitions": "Q is the mass-weighted distance along the straight line from the higher charge's minimum (x = 0) to the lower's (x = 1). A charge's relaxation energy is its energy at the other's structure above its own minimum. Its phonon energy is from the cell's curvature along Q about that minimum, and its Huang–Rhys factor counts the phonons in its relaxation. A barrier on the curves is the least classical energy at which the two states meet, with the carrier at its band's edge. Tunnelling or a crossing off the line can make a real activation energy far lower, and a repulsive centre's field adds to it. Marcus's is (released − λ)²/4λ, for the mean relaxation energy λ, where the two are within twofold. A capture is inverted if it releases more than the final charge's relaxation energy. Light's energies are vertical ones, between the level and that band's edge. They're given where they lie in the gap and both charges keep the carrier on the defect, and don't show that it glows. A width is at half height, for a Gaussian. It takes one vibration along the line for all those in the cell, and so is narrower than they would give wherever soft and stiff ones both take part. A cross-section is for direct capture by many phonons alone, into one final structure, and is the coefficient over √(3kT/m), with the density-of-states mass. It leaves out capture through excited or hydrogen-like states, other vibrations, Auger capture and light, so a real one can be far larger. The carrier is taken to be in its band, though many oxides trap holes by themselves. A host's atom between the sites, with an empty site beside it, has sometimes just swung aside by about 1 Å, with its bonds whole. A small v is a vacancy.", "band_gap_eV": {"HSE06": 7.24, "DD-r²SCAN": 8.59, "HISS": 8.21, "r²SCAN": 5.99}, "level_above_valence_band_eV": {"HSE06": 5.38, "DD-r²SCAN": 6.44, "HISS": 6.28, "r²SCAN": 4.75}, "distance_between_the_minima_u½Å": {"HSE06": 2.45, "DD-r²SCAN": 2.25, "HISS": 2.29, "r²SCAN": 2.37}, "longest_move_of_an_atom_Å": {"HSE06": 0.22, "DD-r²SCAN": 0.18, "HISS": 0.19, "r²SCAN": 0.19}, "part_of_each_relaxation_energy_from_ions_beyond_the_cell_eV": 0.31, "states": [{"charge": -1, "net_spin_μB": 1, "structure_in_HSE06": "One Si lies 0.58 Å from an 8-fold site of Hf, with 3 O at 1.74 to 1.77 Å.", "relaxation_energy_eV": {"HSE06": 1.63, "DD-r²SCAN": 1.68, "HISS": 1.74, "r²SCAN": 1.52}, "phonon_energy_meV": {"HSE06": 50, "DD-r²SCAN": 52, "HISS": 53, "r²SCAN": 48}, "Huang_Rhys_factor": {"HSE06": 30.0, "DD-r²SCAN": 29.0, "HISS": 30.0, "r²SCAN": 28.0}}, {"charge": -2, "net_spin_μB": 0, "structure_in_HSE06": "One Si lies 0.39 Å from an 8-fold site of Hf, with 4 O at 1.90 to 2.45 Å.", "relaxation_energy_eV": {"HSE06": 1.51, "DD-r²SCAN": 1.56, "HISS": 1.61, "r²SCAN": 1.38}, "phonon_energy_meV": {"HSE06": 38, "DD-r²SCAN": 43, "HISS": 43, "r²SCAN": 38}, "Huang_Rhys_factor": {"HSE06": 35.0, "DD-r²SCAN": 32.0, "HISS": 34.0, "r²SCAN": 31.0}}], "electron_capture": {"reaction": "Si_Hf(-1) + e⁻ → Si_Hf(-2)", "centre": "repulsive", "energy_released_eV": {"HSE06": 1.86, "DD-r²SCAN": 2.14, "HISS": 1.93, "r²SCAN": 1.24}, "barrier_on_the_curves_eV": {"HSE06": 0.03, "DD-r²SCAN": 0.07, "HISS": 0.02, "r²SCAN": 0.0}, "Marcus's_barrier_eV": {"HSE06": 0.01, "DD-r²SCAN": 0.04, "HISS": 0.01, "r²SCAN": 0.01}, "emitted_light_eV": {"HSE06": 0.35, "DD-r²SCAN": 0.59, "HISS": 0.32}, "absorbed_light_that_frees_the_carrier_eV": {"HSE06": 3.49, "DD-r²SCAN": 3.82, "HISS": 3.67, "r²SCAN": 2.76}, "doubts_on_the_cross_section": "A point charge overstates the repulsion of so heavy or weakly screened a carrier.", "direct_multiphonon_cross_section_at_300_K_cm²": {"HSE06": 9.2e-20, "DD-r²SCAN": 3.1e-20, "HISS": 9e-20, "r²SCAN": 1.4e-19}, "its_range_among_the_hybrids_in_decades": 0.5, "in_HSE06": {"coupling_eV_per_u½Å": 0.0077, "coupling_taken_at": "Si_Hf(-2)", "Sommerfeld_factor_at_300_K": 8.7e-05, "coefficient_at_300_K_cm³_per_s": 4.3e-13, "cross_section_cm²": {"150 K": 5.1e-21, "450 K": 3.5e-19}, "its_activation_energy_near_300_K_eV": 0.09}}, "hole_capture": {"reaction": "Si_Hf(-2) + h⁺ → Si_Hf(-1)", "centre": "attractive", "energy_released_eV": {"HSE06": 5.38, "DD-r²SCAN": 6.44, "HISS": 6.28, "r²SCAN": 4.75}, "barrier_rests_on_an_extended_curve_in": "r²SCAN", "barrier_on_the_curves_eV": {"HSE06": "over 2.5", "DD-r²SCAN": "over 2.5", "HISS": "over 2.5"}, "Marcus's_barrier_eV": {"HSE06": 2.32, "DD-r²SCAN": "over 2.5", "HISS": "over 2.5", "r²SCAN": 1.88}, "emitted_light_eV": {"HSE06": 3.76, "DD-r²SCAN": 4.76, "HISS": 4.54, "r²SCAN": 3.23}, "its_width_at_0_K_eV": {"HSE06": 0.65, "DD-r²SCAN": 0.7, "HISS": 0.71, "r²SCAN": 0.64}, "absorbed_light_that_frees_the_carrier_eV": {"HSE06": 6.89, "DD-r²SCAN": 8.0, "HISS": 7.89}, "doubts_on_the_cross_section": "In HSE06 the capture releases over three times its relaxation energy, where one vibration gives far too little, and other routes usually take over. An attractive centre often captures much faster through its hydrogen-like states.", "direct_multiphonon_cross_section_at_300_K_cm²": {"HSE06": "under 1e-24", "DD-r²SCAN": "under 1e-24", "HISS": "under 1e-24", "r²SCAN": "under 1e-24"}, "in_HSE06": {"coupling_eV_per_u½Å": 0.0012, "coupling_taken_at": "Si_Hf(-1)", "Sommerfeld_factor_at_300_K": 42.0}}, "agreement_between_methods": {"the_level_lies": {"in the gap's upper half": "HSE06, DD-r²SCAN, HISS and r²SCAN"}, "the_lower_barrier_on_the_curves_is": {"the electron's": "HSE06, DD-r²SCAN, HISS and r²SCAN"}, "the_electron's_capture_is": {"inverted": "HSE06, DD-r²SCAN and HISS", "not inverted": "r²SCAN"}, "the_hole's_capture_is": {"inverted": "HSE06, DD-r²SCAN, HISS and r²SCAN"}, "range_of_λ_among_the_hybrids_as_percent_of_its_mean": 7}, "atoms_in_HSE06": {"orbital_that_takes_the_carrier": "By Löwdin's projections at x = 0.5 and one k-point, which can make like atoms differ, it has 64% on Si1 (mostly s), and 1% on the half of the atoms that is furthest from the defect.", "bonds_and_near_distances_that_change_most_Å_from_-1_to_-2": ["O3–Si1 1.772 → 2.094", "O2–Si1 1.745 → 1.920", "O1–Si1 1.737 → 1.900", "O2–Hf2 2.348 → 2.217", "Hf1–O3 2.222 → 2.108", "Hf1–O1 2.291 → 2.190"], "columns": "atom | place at x = 0, in Å from the defect's middle | move to x = 1, in Å | moments at x = 0 and 1, in μB | Bader charges likewise", "nearest_atoms": ["Si1 | 0.00 0.00 0.00 | -0.13 0.05 0.17 | 0.57 0.00 | 2.50 1.74", "O1 | 1.61 0.17 0.62 | 0.10 -0.02 0.00 | 0.05 0.00 | -1.64 -1.63", "O2 | -0.27 -1.72 -0.17 | 0.01 -0.13 0.05 | 0.06 0.00 | -1.65 -1.63", "O3 | 0.72 0.21 -1.60 | 0.08 -0.01 -0.10 | 0.03 0.00 | -1.64 -1.59", "O4 | -0.34 2.38 -0.12 | -0.03 0.13 0.02 | 0.07 0.00 | -1.54 -1.54", "O5 | -1.74 0.23 -1.78 | -0.03 0.01 -0.09 | 0.03 0.00 | -1.55 -1.54", "O6 | -0.37 -1.00 2.29 | 0.00 -0.03 0.07 | 0.03 0.00 | -1.54 -1.54", "O7 | -2.62 0.25 0.64 | -0.07 0.00 -0.01 | 0.05 0.00 | -1.53 -1.53", "Hf1 | 2.92 0.27 -1.26 | -0.06 -0.01 0.02 | 0.00 0.00 | 2.84 2.84", "Hf2 | -0.42 -2.97 1.81 | 0.01 -0.01 -0.03 | 0.01 0.00 | 2.84 2.84"]}, "curves_in_HSE06": {"columns": "x | Q in u½Å | the cell's energy in eV above its own minimum, of Si_Hf(-1) | of Si_Hf(-2). Brackets mark a point that the curve leaves out, as one charge's electrons are changing their state there or before it, and a dash one that wasn't obtained.", "points": ["-1.02 | -2.49 | 2.642 | (5.488)", "-0.79 | -1.92 | 1.435 | (4.170)", "-0.55 | -1.33 | 0.631 | 3.058", "-0.30 | -0.73 | 0.174 | 2.110", "0.00 | 0.00 | 0.000 | 1.203", "0.25 | 0.61 | 0.102 | 0.653", "0.50 | 1.22 | 0.380 | 0.280", "0.75 | 1.83 | 0.796 | 0.068", "1.00 | 2.45 | 1.324 | 0.000", "1.36 | 3.32 | 2.230 | 0.128", "1.78 | 4.35 | 3.487 | 0.583", "2.23 | 5.45 | 4.993 | 1.385", "2.71 | 6.63 | 6.791 | 2.590"]}, "host_crystal": {"primitive_cell_Å": ["3.2906 3.2906 2.9854", "-3.2906 -3.2906 2.9854", "3.2906 -3.2906 -2.9854"], "supercell_matrix": [[3, 1, 1], [-1, 0, 2], [-2, -3, -2]], "nearest_image_Å": 13.7, "means_over_directions_in_r²SCAN": {"optical_permittivity": 3.72, "static_permittivity": 11.6, "mean_longitudinal_optical_phonon_meV": 95}, "masses_of_one_band_and_valley_in_HSE06": {"electron": {"density_of_states": 6.1, "harmonic_mean": 2.6}, "hole": {"density_of_states": 3.6, "harmonic_mean": 2.3}}}, "run_times": ["HSE06 relaxation and search for lower electronic states in our DFT code, 3 runs (180 atoms): 28 to 31 s each on one H100.", "HSE06 in our DFT code: both charges' relaxations, the points of both curves, and the searches for lower electronic states (180 atoms): 229 s on one H100.", "HSE06 relaxation of the perfect supercell, and band edges in the primitive cell, in our DFT code (180 atoms): 23 s on one H200.", "HSE06 electron–phonon couplings with the band edges in our DFT code (180 atoms): 256 s on one H100.", "DD-r²SCAN in our DFT code: both charges' relaxations, the points of both curves, and the searches for lower electronic states (180 atoms): 310 s on one H100.", "DD-r²SCAN relaxation of the perfect supercell, and band edges in the primitive cell, in our DFT code (180 atoms): 21 s on one H200.", "HISS in our DFT code: both charges' relaxations, the points of both curves, and the searches for lower electronic states (180 atoms): 297 s on one H100.", "HISS relaxation of the perfect supercell, and band edges in the primitive cell, in our DFT code (180 atoms): 57 s on one H200.", "r²SCAN in our DFT code: both charges' relaxations, the points of both curves, and the searches for lower electronic states (180 atoms): 1,509 s on 32 vCPUs (AMD EPYC 9755).", "r²SCAN relaxation of the perfect supercell, and band edges in the primitive cell, in our DFT code (180 atoms): 29 s on 32 vCPUs (AMD EPYC)."]}